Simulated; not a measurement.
{"formula": "Ba2Sr4Ca", "space_group": "C2/m", "property": "Bader charges", "method": {"name": "r²SCAN, with Bader's analysis of the density", "program": "our DFT code", "known_error": "In our tests on over 100 crystals, our DFT code's and VASP's mean charges of an element differed by 0.01 e in the median, and by about 0.3 e at most, in perchlorates, where our DFT code's match a calculation with all the electrons."}, "notes": ["Sites are numbered by element in the order of the structure's list, and are given only where an element's atoms differ by 0.05 e or more.", "A Bader charge is not an oxidation state: in a salt it's usually smaller, and in an alloy it also counts how the atoms share the space.", "Our own script averages the atoms' charges, and gives any maximum of the density on a bond between two like atoms of a non-metal or metalloid to those atoms.", "Electrons between the atoms, as in an electride, count as an atom's unless the density has a maximum there."], "caution": "The crystal's structure or ground state is in some doubt; see the notes after the results.", "values": {"mean_charges_e": {"Ba": 0.22, "Sr": 0.09, "Ca": -0.81}, "charges_of_unlike_sites_e": {"Sr1": -0.09, "Sr2": 0.27}, "mean_basin_volumes_Å3": {"Ba": 56.6, "Sr": 55.5, "Ca": 71.1}}, "structure": {"cell": {"a": 21.14, "b": 4.14, "c": 10.69, "beta": 119.68}, "sites": [["Ba", "4i", 0.2182, 0, 0.1482], ["Sr", "4i", 0.0736, 0, 0.7058], ["Sr", "4i", 0.3697, 0, 0.6033], ["Ca", "2a", 0, 0, 0]], "relaxed_in": "r²SCAN", "starting_structure": "a calculated one from the Alexandria database"}, "ground_state": {"method": "r²SCAN", "program": "our DFT code", "energy_above_hull_meV_per_atom": 66, "magnetic_order": "antiferromagnetic"}, "notes_on_the_results": {"notes": ["The remaining notes are on the crystal's structure and ground state.", "DFT often gives a metal weak moments that the real one lacks, so this one's may not be real."]}, "run_times": {"this_property": ["Our DFT code, r²SCAN single point with Bader charges, 2 runs (14 atoms, 144 k-points, spin-polarised): 7.8 to 20 min each on 16 vCPUs (AMD EPYC)."]}}